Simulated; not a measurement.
{"formula": "Ca5PuS6", "space_group": "C2/m", "property": "plasma frequency and Fermi velocity", "method": {"name": "r²SCAN", "program": "The DFT code and BoltzTraP2 26.3.1", "known_error": "In our tests on 28 metals, its plasma frequencies missed the measured ones by 13% in the median and were mostly too high, most of all in the magnets Fe and FeSn, at 1.7 and 2.6 times the measured."}, "notes": ["BoltzTraP2 interpolated the bands from 595 irreducible k-points. The sums over the Fermi surface are at 300 K, without spin–orbit coupling. The plasma frequency is Drude's, unscreened. All electrons are taken to have one mean free path λ, which isn't calculated. Correlations that make electrons heavier are left out.", "In reality an actinide's 5f bands are much changed by spin–orbit coupling and by correlation, which are left out, so these figures are only a rough guide wherever those bands reach the Fermi level.", "These are the figures of the magnetic order that is given, and can change much with that order.", "The remaining notes are on the crystal's structure and ground state.", "A partly filled 5f shell has several states in r²SCAN, and a calculation can end in one that is up to 0.1 eV per atom above the lowest, with another gap and another ranking of the magnetic orders. In our tests, r²SCAN's volumes for metals with moments on plutonium ran from 6% too small to 10% too large.", "The ground state's moments on plutonium are the spins alone, without the orbital moments that spin–orbit coupling brings. The real moments on plutonium, and their order, may be quite different, and in many such metals they vanish.", "DFT can miss strong correlation in the 5f bands of plutonium, so the real states at the Fermi level may be quite different.", "r²SCAN can give a metal moments that are too large, or that the real one lacks, and can choose the wrong order."], "caution": "The crystal's structure or ground state is in some doubt; see the notes after the results.", "structure": {"cell": {"a": 6.984, "b": 12.119, "c": 6.995, "beta": 109.52}, "sites": [["Ca", "2a", 0, 0, 0], ["Ca", "4g", 0, 0.3332, 0], ["Ca", "4h", 0, 0.167, 0.5], ["Pu", "2d", 0, 0.5, 0.5], ["S", "4i", 0.2488, 0, 0.7509], ["S", "8j", 0.2509, 0.3327, 0.7509]], "relaxed_in": "r²SCAN", "starting_structure": "a calculated one from the Alexandria database"}, "values": {"plasma_frequency_eV": 1.41, "rms_fermi_velocity_1e5_m_per_s": 2.07, "resistivity_times_mean_free_path_1e-16_ohm_m2": 68.2, "lowest_plasma_frequency_eV": 1.32, "highest_plasma_frequency_eV": 1.49, "resistivity_times_mean_free_path_along_best_axis_1e-16_ohm_m2": 53.2, "resistivity_times_mean_free_path_along_worst_axis_1e-16_ohm_m2": 84.8, "spin_polarisation_of_current_percent": -1}, "ground_state": {"method": "r²SCAN", "program": "dft", "energy_above_hull_meV_per_atom": 43, "magnetic_order": "ferromagnetic", "kind_of_order_is_decided_in_this_method": false}, "notes_on_the_results": {"notes": ["The plasma frequency is 1.49 eV at 16° from a, 1.42 at 16° from the normal to the ab plane and 1.32 along b, with a root mean square of 1.41.", "The resistivity times λ is 53.2 × 10⁻¹⁶ Ω m² at 5° from [101], 74.6 at 4° from [10−1] and 84.8 along b, with a harmonic mean of 68.2.", "The mean plasma frequency is 0.99 eV for the majority spin and 1.00 eV for the minority spin, which add in squares. In these sums the two spins have 0.36 and 0.05 states per eV and atom, with root-mean-square velocities of 1.55 and 4.29 × 10⁵ m/s. With one relaxation time, the current's spin polarisation is 1%, in favour of the minority spin.", "The remaining notes are on the crystal's structure and ground state.", "The magnetic order is undecided, since the lowest states are too close to rank with confidence."]}, "run_times": {"this_property": ["r²SCAN single point with band energies, 5 runs (12 atoms, 288 k-points, spin-polarised): from 7.2 min (bands at 320 k-points) to 10 min (bands at 595 k-points) on 16 vCPUs (Intel Xeon), summing to 44 min.", "BoltzTraP2, band interpolation and Boltzmann transport, 3 runs (12 atoms, 9 bands): from 5 s (222 irreducible k-points) to 7 s (595 irreducible k-points) on 4 vCPUs (AMD EPYC), summing to 18 s.", "Together these used 12 vCPU-hours."]}}